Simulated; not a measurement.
{"formula": "Ca5SeS4", "space_group": "C2/m", "property": "point defect", "of": {"defect": "Cl on S's site", "site": ["S", "4i", 0.4006, 0, 0.0993]}, "method": {"name": "r²SCAN supercell at one k-point, searched from several starting structures in PBEsol, corrected for its size, and set against HSE06's band edges", "program": "VASP 6.6.1, with our DFT code for the band edges and the permittivity, and pydefect 0.10.1 for the correction"}, "notes": ["Charges from +1 to −1 were calculated, in a supercell of 50 atoms whose images lie 10.0 Å apart. There, at one mean-value k-point, away from Γ, VASP relaxed eleven defect structures with PBEsol, and then, with r²SCAN, the best at each charge that the defect held. A relaxation stops, often at its first step in the second functional, once it is predicted to gain under 4 meV more in the first or 8 meV in the second, and that gain is counted. One that runs out of steps may have up to 50 meV left. The size correction (after Kumagai and Oba) uses a static permittivity of 10.9 to 11.0 by axis. Of two sites it is on the one that is lowest at a charge of +1, by 0.01 eV in PBEsol. Its other charges were started only there, and on another site its levels may differ.", "The remaining notes are on the crystal's structure and ground state.", "The gap in r²SCAN is typically 20 to 30% too narrow, by our tests."], "caution": "Some of these results are doubtful; see the notes after them.", "values": {"host_band_gap_eV": 3.23, "stable_charges": [1, 0], "transition_levels": [{"charges": "+1/0", "above_valence_band_eV": 3.18, "below_conduction_band_eV": 0.05, "kind": "shallow donor"}], "formation_energy_with_fermi_level_at_valence_band_top_eV": {"+1": -2.97, "0": 0.22}, "formation_energy_with_fermi_level_in_mid_gap_eV": -1.35, "growth_for_these_energies": {"favours_the_defect": "most", "chemical_potentials_from_elements_at_0_K_eV": {"Cl": -4.11, "S": -4.92}, "in_equilibrium_with": ["the phases into which the crystal would decompose, in its place", "elemental Ca", "solid CaS from the Materials Project", "solid CaCl₂ from the Materials Project"]}}, "structure": {"cell": {"a": 13.471, "b": 4.06, "c": 9.952, "beta": 119.5}, "sites": [["Ca", "2a", 0, 0, 0], ["Ca", "4i", 0.2022, 0, 0.805], ["Ca", "4i", 0.3968, 0, 0.6038], ["Se", "2c", 0, 0, 0.5], ["S", "4i", 0.2004, 0, 0.298], ["S", "4i", 0.4006, 0, 0.0993]], "relaxed_in": "r²SCAN", "starting_structure": "a calculated one from the Alexandria database"}, "ground_state": {"method": "r²SCAN", "program": "our DFT code", "energy_above_hull_meV_per_atom": 6, "magnetic_order": "none"}, "notes_on_the_results": {"notes": ["Aligned by the mean electrostatic potential, HSE06's valence-band top lies 0.36 eV below r²SCAN's, and its conduction-band bottom 0.21 eV above r²SCAN's, whose gap is 2.66 eV with the supercell's settings. Unless it is said below, a deep level stays put while those edges move, so its depth changes by that edge's shift.", "The level (+1/0) is shallow: no deeper state of its electron was found by a search that began in PBEsol, and a hydrogen-like model with a calculated band mass of 0.42 free-electron masses binds it by roughly 0.048 eV.", "At a charge of +1, it has 6 Ca at 2.93 to 3.01 Å, where S had 6 Ca at 2.83 to 2.87 Å.", "These energies put the crystal 6 meV per atom above its competing phases of other formulas, which is within the functional's error, so it is taken as level with them, which narrows the chemical potentials' range or fixes them.", "At a charge of −1 the extra electrons spread widely from each of the search's usual starting structures that settled in PBEsol, whose conduction band lies too low. So four distorted starting structures were relaxed again at a k-point where that band lies 0.67 eV higher. None gave a settled structure with those electrons localised in the gap. A DX centre isn't ruled out.", "Cl₂ is taken as no richer than at 1000 K and 1 bar, and all else is at 0 K. With the Fermi level less than 2.97 eV above the valence-band top its energy is below zero, so it would form until it had pushed the Fermi level back.", "Only the nearest neighbours are listed, so longer bonds may be left out. HSE06 often makes so wide a gap too narrow, by a few tenths of an eV or, in the widest, by over 2 eV, so levels may lie further from one edge or both than is given, and one just inside the true gap may be missed. The edges' error also passes into the formation energies of charged states, and of those with a shallow or localised carrier."], "on_the_method": {"known_error": "Twenty donors' levels were 0.15 eV from measured ones on average, but the seven deeper than 0.1 eV were 0.4 off and the worst 1.4; formation energies were 0.5 eV off for Schottky and Frenkel pairs, nearly all in halides, and a like calculation of neutral oxygen vacancies was 0.8 eV off."}}, "run_times": {"this_property": ["Our DFT code, r²SCAN single point (10 atoms, 48 k-points): 5 s on 4 vCPUs (AMD EPYC).", "Our DFT code, HSE06 single point with band energies (10 atoms, 54 k-points, bands at 2 k-points): 95 s on 16 vCPUs (AMD EPYC).", "Our DFT code, r²SCAN single point with band energies (10 atoms, 108 k-points, bands at 4 k-points): 15 s on 4 vCPUs (AMD EPYC).", "Our DFT code, r²SCAN DFPT Γ-point phonons, permittivity and Born charges with their ground state (10 atoms, 48 k-points, further k-points of its own for the field's response): 38 s on 16 vCPUs (AMD EPYC).", "pydefect, finite-size charge corrections, 10 runs: 2 to 4 s each on 4 vCPUs (Intel Xeon), summing to 25 s.", "Its runs, timed or not, include those on the perfect crystal, and any on an element, but not those behind its hull of competing phases."]}}